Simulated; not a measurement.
{"formula": "Ba3Ca2Si2N6", "space_group": "C2/c", "property": "point defect", "of": {"defect": "C on N's site", "site": ["N", "8f", 0.2126, 0.0908, 0.4461]}, "method": {"name": "HSE06 supercell at one k-point, with the atoms held where r²SCAN left them after a search in PBEsol, and corrected for its size", "program": "VASP 6.6.1, with our DFT code for the band gap and the permittivities, and pydefect 0.10.1 for the correction"}, "notes": ["Only the nearest neighbours are listed, so longer bonds may be left out.", "The remaining notes are on the crystal's structure and ground state.", "The gap in r²SCAN is typically 20 to 30% too narrow, by our tests."], "caution": "Some of these results are doubtful; see the notes after them.", "structure": {"cell": {"a": 10.06, "b": 6.833, "c": 13.288, "beta": 101.51}, "sites": [["Ba", "4e", 0, 0.0964, 0.25], ["Ba", "8f", 0.0599, 0.2373, 0.9923], ["Ca", "8f", 0.152, 0.4406, 0.7174], ["Si", "8f", 0.221, 0.3511, 0.4205], ["N", "8f", 0.0637, 0.4535, 0.3707], ["N", "8f", 0.1671, 0.1036, 0.6613], ["N", "8f", 0.2126, 0.0908, 0.4461]], "relaxed_in": "r²SCAN", "starting_structure": "a calculated one from the Materials Project"}, "values": {"host_band_gap_eV": 2.63, "stable_charges": [0, -1], "transition_levels": [{"charges": "0/-1", "above_valence_band_eV": 1.2, "below_conduction_band_eV": 1.43}]}, "ground_state": {"method": "r²SCAN", "program": "our DFT code", "energy_above_hull_meV_per_atom": 0, "magnetic_order": "none"}, "notes_on_the_results": {"notes": ["Charges from +1 to −1 were calculated, in a supercell of 78 atoms whose images lie 10.1 Å apart. There, at one mean-value k-point, away from Γ, VASP relaxed ten defect structures with PBEsol, and then, with r²SCAN, the best at each charge that the defect held. A relaxation stops, often at its first step in the second functional, once it is predicted to gain under 4 meV more in the first or 8 meV in the second, and that gain is counted. One that runs out of steps may have up to 50 meV left. The size correction (after Kumagai and Oba) uses a static permittivity of 16.4 to 19.9 by axis. Of three sites it is on the one that is lowest at a charge of −1, by 0.40 and 0.63 eV in PBEsol. Its other charges were started only there, and on another site its levels may differ.", "VASP then ran HSE06 on four of the defect's structures and on the perfect cell, with the atoms held. Those are the states that were stable in r²SCAN or might become so, and the hybrid hasn't tested any other charge. The valence-band top is the perfect cell's highest level, moved by r²SCAN's step from its k-point to the true top, and the gap of 2.6 eV is HSE06's by our DFT code.", "As the Fermi level rises through the gap, the defect's charge goes from 0 to −1. (0/−1) lies 1.20 eV above the valence-band top and 1.43 eV below the conduction-band bottom. No positive state was found to be stable in the gap (though the crossing (+1/0) lies only 0.05 eV inside the valence band).", "Counting from the valence-band top, the study from r²SCAN's energies, in the same gap, has (+1/0) at 0.29 eV; (0/−1) at 1.31 eV.", "At a charge of −1, it has 2 Si at 1.89 Å and 1 Ca at 2.67 Å, where N had 2 Si at 1.81 Å and 1 Ca at 2.79 Å. At a charge of 0, with one unpaired electron and 56% of the atoms' spin on one C, it has 2 Si at 1.92 Å and 1 Ca at 2.71 Å, where N had 2 Si at 1.81 Å and 1 Ca at 2.79 Å.", "HSE06 often makes so wide a gap too narrow, by a few tenths of an eV or, in the widest, by over 2 eV, so levels may lie further from one edge or both than is given, and one just inside the true gap may be missed."], "on_the_method": {"known_error": "Only two deep acceptors' levels were checked, which were 0.06 and 0.13 eV deeper than measured."}}, "run_times": {"this_property": ["Our DFT code, r²SCAN single point (26 atoms, 24 k-points): 15 s on 4 vCPUs (AMD EPYC).", "Our DFT code, HSE06 single point with band energies (26 atoms, 30 k-points, bands at 2 k-points): 3.7 min on 16 vCPUs (AMD EPYC).", "Our DFT code, r²SCAN single point with band energies (26 atoms, 42 k-points, bands at 4 k-points): 9 s on 16 vCPUs (AMD EPYC).", "Our DFT code, r²SCAN DFPT Γ-point phonons, permittivity and Born charges with their ground state (26 atoms, 36 k-points, further k-points of its own for the field's response): 2.3 min on 16 vCPUs (AMD EPYC).", "pydefect, finite-size charge corrections, 18 runs: 2 to 4 s each on 4 vCPUs, summing to 52 s.", "Its runs, timed or not, include those on the perfect crystal, and the semilocal search for the defect's structures."]}}